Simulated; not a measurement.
{"formula": "Ba3Zn2Ga4", "space_group": "P-6m2", "property": "plasma frequency and Fermi velocity", "method": {"name": "r²SCAN", "program": "The DFT code and BoltzTraP2 26.3.1", "known_error": "In our tests on 28 metals, its plasma frequencies missed the measured ones by 13% in the median and were mostly too high, most of all in the magnets Fe and FeSn, at 1.7 and 2.6 times the measured."}, "notes": ["BoltzTraP2 interpolated the bands from 644 irreducible k-points. The sums over the Fermi surface are at 300 K, without spin–orbit coupling. The plasma frequency is Drude's, unscreened. All electrons are taken to have one mean free path λ, which isn't calculated. Correlations that make electrons heavier are left out.", "These are the figures of the magnetic order that is given, and can change much with that order."], "caution": "The crystal's structure or ground state is in some doubt; see the notes after the results.", "structure": {"cell": {"a": 4.404, "c": 30.757}, "sites": [["Ba", "2g", 0, 0, 0.084], ["Ba", "2g", 0, 0, 0.2507], ["Ba", "2g", 0, 0, 0.4164], ["Zn", "1c", "1/3", "2/3", 0], ["Zn", "1e", "2/3", "1/3", 0], ["Zn", "2h", "1/3", "2/3", 0.3336], ["Ga", "1d", "1/3", "2/3", 0.5], ["Ga", "1f", "2/3", "1/3", 0.5], ["Ga", "2h", "1/3", "2/3", 0.1671], ["Ga", "2i", "2/3", "1/3", 0.1671], ["Ga", "2i", "2/3", "1/3", 0.3336]], "relaxed_in": "r²SCAN", "starting_structure": "a calculated one from the Alexandria database"}, "values": {"plasma_frequency_eV": 3.39, "rms_fermi_velocity_1e5_m_per_s": 5.43, "resistivity_times_mean_free_path_1e-16_ohm_m2": 26.4, "lowest_plasma_frequency_eV": 0.9, "highest_plasma_frequency_eV": 4.1, "resistivity_times_mean_free_path_along_best_axis_1e-16_ohm_m2": 18.3, "resistivity_times_mean_free_path_along_worst_axis_1e-16_ohm_m2": 220, "spin_polarisation_of_current_percent": -6}, "ground_state": {"method": "r²SCAN", "program": "dft", "energy_above_hull_meV_per_atom": 23, "magnetic_order": "ferrimagnetic", "kind_of_order_is_decided_in_this_method": false}, "notes_on_the_results": {"notes": ["The plasma frequency is 4.10 eV in the ab plane and 0.90 along c, with a root mean square of 3.39.", "The resistivity times λ is 18.3 × 10⁻¹⁶ Ω m² in the ab plane and 220 along c, with a harmonic mean of 26.4.", "The mean plasma frequency is 2.32 eV for the majority spin and 2.47 eV for the minority spin, which add in squares. In these sums the two spins have 0.18 and 0.25 states per eV and atom, with root-mean-square velocities of 5.77 and 5.17 × 10⁵ m/s. With one relaxation time, the current's spin polarisation is 6%, in favour of the minority spin.", "The remaining notes are on the crystal's structure and ground state.", "DFT often gives a metal weak moments that the real one lacks, so this one's may not be real."]}, "run_times": {"this_property": ["r²SCAN single point with band energies, 8 runs (18 atoms, 242 k-points, spin-polarised): from 88 s (bands at 32 k-points) to 6.0 min (bands at 320 k-points) on 16 vCPUs (AMD EPYC), summing to 29 min.", "BoltzTraP2, band interpolation and Boltzmann transport, 4 runs (18 atoms, 38 bands): from 6 s (32 irreducible k-points) to 21 s (644 irreducible k-points) on 4 vCPUs (AMD EPYC), summing to 46 s.", "Together these used 7.7 vCPU-hours."]}}